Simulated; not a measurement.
{"formula": "CaMnCoP2", "space_group": "I-4m2", "property": "electric field gradients and quadrupole couplings", "method": {"name": "r²SCAN", "program": "dft", "known_error": "In our tests on 74 crystals, none a known magnet or with a U, 83 quadrupole couplings lay typically 10% from the measured ones, but small ones can be far off, and in four salts with nearly degenerate d orbitals Fe's Mössbauer splittings were mostly 1.6 to 3 times too large."}, "notes": ["The gradients are for atoms at rest. Vzz is the tensor's principal value of largest size. A coupling is the size of eQVzz/h, for the isotope's tabulated quadrupole moment Q (Stone, IAEA, INDC(NDS)-0833, 2021).", "The gradients are those of the magnetic state, whose order, uneven filling of the orbitals or slight distortion can give a site a gradient or an asymmetry that the structure's symmetry forbids. Where it makes a site's atoms differ, the largest is given. An NQR line leaves out the hyperfine field of that order, which would split it.", "The remaining notes are on the crystal's structure and ground state.", "r²SCAN puts the magnetic metals Cr, Fe and Co too low in energy beside many of their compounds, so one that has been made can seem unstable, most of all where that element is among its competing phases.", "r²SCAN can give a metal moments that are too large, or that the real one lacks, and can choose the wrong order."], "caution": "Some of these results are doubtful; see the notes after them.", "structure": {"cell": {"a": 3.782, "c": 11.282}, "sites": [["Ca", "2a", 0, 0, 0], ["Mn", "2c", 0, 0.5, 0.25], ["Co", "2d", 0, 0.5, 0.75], ["P", "4e", 0, 0, 0.362]], "relaxed_in": "r²SCAN", "starting_structure": "a calculated one from the Open Quantum Materials Database"}, "values": {"sites": {"Ca": {"Vzz_1e21_V_per_m2": -0.58, "asymmetry": 0.0, "isotope": "43Ca", "quadrupole_coupling_size_MHz": 0.57, "highest_NQR_line_MHz": 0.122}, "Mn": {"Vzz_1e21_V_per_m2": 2.23, "asymmetry": 0.0, "isotope": "55Mn", "quadrupole_coupling_size_MHz": 17.8, "highest_NQR_line_MHz": 5.35}, "Co": {"Vzz_1e21_V_per_m2": -0.68, "asymmetry": 0.0, "Vzz_axis": "along c", "isotope": "59Co", "quadrupole_coupling_size_MHz": 6.93, "highest_NQR_line_MHz": 1.48}, "P": {"Vzz_1e21_V_per_m2": -1.76, "asymmetry": 0.31}}}, "ground_state": {"method": "r²SCAN", "program": "dft", "energy_above_hull_meV_per_atom": 99, "magnetic_order": "ferrimagnetic"}, "notes_on_the_results": {"notes": ["By Löwdin's projections, Co's d orbitals hold 7.93 electrons, and dxy + dx²−y² − (dxz + dyz)/2 − dz² is −0.15, with z along the axis of Vzz. These counts move charge from anions to cations, so they compare only between sites with like neighbours, and to about 0.03 electron. A positive imbalance makes Vzz more positive, but uneven p orbitals, which aren't counted, often outweigh it.", "At Ca, Mn and P, a coarser mesh of k-points may change the gradient by up to a quarter, or by 0.04 × 10²¹ V/m² where it is small."]}, "run_times": {"this_property": ["r²SCAN single point with electric field gradients (5 atoms, 4,500 k-points, spin-polarised): 52 s on 16 vCPUs (AMD EPYC).", "r²SCAN single point with electric field gradients (5 atoms, 2,304 k-points, spin-polarised): 1.7 min on 4 vCPUs (AMD EPYC).", "r²SCAN single point (5 atoms, 972 k-points, spin-polarised): 55 s on 4 vCPUs (AMD EPYC).", "Together these used 24 vCPU-minutes."]}}